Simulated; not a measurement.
{"formula": "Ir(SO4)2", "space_group": "C2/m", "property": "band gap and magnetic moments under pressure", "method": {"name": "r²SCAN+rVV10, from cells of slightly less and more volume with the shape and atoms relaxed, at 0 K", "program": "The DFT code (and the DFT code for the ground state's spin–orbit coupling)", "known_error": "In our tests of r²SCAN on nine mostly stiff crystals without moments, the gap's dE/d ln V was on average 1.0 eV from the measured one and its dE/dP 7 meV per GPa, though a soft crystal's error per GPa can be many times that, and those tests say nothing of a magnet's slopes."}, "notes": ["Its molecules, chains or layers are only weakly bound to one another, so the modulus, and any slope per GPa, is rough.", "The remaining notes are on the crystal's structure and ground state.", "The ground state's two gaps alone don't show whether spin–orbit coupling has inverted the bands.", "Without a U, the gap in r²SCAN+rVV10 of a compound with moments on an open d shell can be several times too narrow.", "The magnetic orders were compared without spin–orbit coupling, which is strong on Ir, and can change which is lowest.", "r²SCAN+rVV10 can choose the wrong magnetic order, or give one to a crystal that really has none."], "caution": "Some of these results are doubtful; see the notes after them.", "values": {"gap_slope_with_pressure_meV_per_GPa": -64.2, "gap_slope_with_log_volume_eV": 1.11, "least_direct_gap_slope_with_log_volume_eV": 1.11, "log_moment_slope_with_log_volume": 0.07, "hydrostatic_bulk_modulus_GPa": 17.3}, "structure": {"cell": {"a": 9.508, "b": 6.606, "c": 4.564, "beta": 100.96}, "sites": [["Ir", "2a", 0, 0, 0], ["S", "4i", 0.1981, 0, 0.6572], ["O", "4i", 0.1717, 0, 0.3186], ["O", "4i", 0.3482, 0, 0.76], ["O", "8j", 0.1161, 0.175, 0.7658]], "relaxed_in": "r²SCAN+rVV10", "starting_structure": "a calculated one from the Alexandria database"}, "ground_state": {"method": "r²SCAN+rVV10", "program": "The DFT code, and the DFT code for spin–orbit coupling, in r²SCAN's locally collinear form", "energy_above_hull_meV_per_atom": 20, "band_gap_eV": 0.24, "band_gap_with_spin_orbit_eV": 0.49, "magnetic_order": "antiferromagnetic"}, "notes_on_the_results": {"notes": ["With 1% less and more volume (steps of 0.01 in ln V), and the shape and atoms relaxed, in the same magnetic order, the pressure changes by +0.18 and −0.16 GPa, which is a bulk modulus of 17.3 GPa. Each 1% of volume changes a by 0.48%, b by 0.48% and c by 0.02%, and the angles too.", "The r²SCAN+rVV10 gap changes by −11 meV when squeezed and by +11 meV when stretched, so dE/d ln V is 1.11 eV and dE/dP is −64.2 meV per GPa.", "The gap stays direct, so the least direct gap has nearly the same slope.", "The integral of the spin density's size, which is 0.09 μB per atom, changes by −0.08% when squeezed and by +0.07% when stretched, so d ln m/d ln V is 0.07.", "Its elastic constants didn't settle whether the structure is mechanically stable, and these results are for it with its symmetry kept.", "Spin–orbit coupling may invert the bands, and these values, which leave it out, could then be far off.", "The remaining notes are on the crystal's structure and ground state.", "Spin–orbit coupling takes the ground state's largest spin moment from 0.45 to 0.30 μB.", "The two runs' gaps are 0.49 eV with the coupling and 0.25 eV without it. The gap with the coupling is given as it stands, so its difference from the ground state's own gap includes the change of PAW data. The spins' common axis was held where it started, and another may be lower in energy.", "With spin–orbit coupling, Ir's spin density can point many ways within each atom, and r²SCAN has no unique form for that. The run with it takes the locally collinear form, which follows the spin's direction at each point. The gap and Ir's spin can depend strongly on that choice, and on the code. The projected form, which is the DFT code's default and takes only the spin along one axis, tends to give narrower gaps, and the multicollinear form wider ones. None is known to be the most accurate."]}, "run_times": {"this_property": ["r²SCAN+rVV10 relaxation in a fixed cell, 9 runs (22 atoms, 144 k-points, spin-polarised): from 18 s (1 step) to 62 s (6 steps) on 16 vCPUs (AMD EPYC), summing to 5.6 min.", "r²SCAN+rVV10 single point with band energies, 2 runs (22 atoms, 144 k-points, bands at 114 k-points, spin-polarised): 34 to 38 s each on 16 vCPUs (AMD EPYC).", "Together these used 1.8 vCPU-hours."]}}